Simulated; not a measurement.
{"formula": "CoRh3Zn2", "space_group": "P4/mmm", "property": "orbital make-up of the electronic states", "method": {"name": "r²SCAN, with Löwdin's projections of the states", "program": "our DFT code", "known_error": "In our tests on 61 crystals, our DFT code and VASP agreed within 0.05 eV on a centre and 1 point on a share nine times in ten, but another choice of orbitals often changes a share by 10 to 60% of itself, and typically moves a centre by 0.1 eV, or by 0.3 for an early metal's d and 0.7 for a metal's p."}, "notes": ["Our DFT code projects the states on free atoms' orbitals, made orthogonal by Löwdin's method, and our own script averages over energy, so counts and shares are approximate.", "A shell's centre is the mean energy of the middle 80% of its filled states, over all its element's atoms, and its marks are the means around their 10% and 90% points. Its count includes its share of the bonds, so a formally empty shell has one too.", "In our tests against measurement (in arXiv:1505.05245 and arXiv:2007.11150), r²SCAN put the d states of Zn and Cd 1.6 to 3.2 eV too high.", "Energies are from the Fermi level, and states are counted down to −12 eV, or −17 for Zn 3d. A shell may have gaps between its marks, so its centre is a mean and needn't be a level. Weight in a distant band can pull a mark far out, and the centre too.", "Densities of states are of both spins, and are converged to about 5%, except beside narrow peaks and in dips. Those at the Fermi level are averaged over about 0.1 eV, so beside a steep edge they take in its tail.", "The rest of the states lies in shells that aren't named, such as most elements' outer s, or in no orbital, as between the atoms. Most metals' empty p shells aren't projected on, so their neighbours' counts and shares take in part of that weight.", "The remaining notes are on the crystal's structure and ground state.", "r²SCAN puts the magnetic metals Cr, Fe and Co too low in energy beside many of their compounds, so one that has been made can seem unstable, most of all where that element is among its competing phases.", "r²SCAN can give a metal moments that are too large, or that the real one lacks, and can choose the wrong order."], "caution": "The crystal's structure or ground state is in some doubt; see the notes after the results.", "values": {"filled_shells": {"Co 3d": {"electrons_per_atom": 7.4, "centre_eV": -3.74, "lower_mark_eV": -5.5, "upper_mark_eV": -1.4}, "Rh 4d": {"electrons_per_atom": 8.6, "centre_eV": -2.42, "lower_mark_eV": -5.1, "upper_mark_eV": -0.7}, "Zn 3d": {"electrons_per_atom": 10.0, "centre_eV": -6.9, "lower_mark_eV": -7.2, "upper_mark_eV": -5.9}}, "states_at_the_fermi_level_per_eV_per_atom": 0.46, "mean_states_per_eV_per_atom_in_ranges_from_the_fermi_level": {"−1.5 to 0 eV": 1.08, "−0.3 to 0 eV": 0.57, "0 to 0.3 eV": 0.55, "0 to 1.5 eV": 0.6}, "shares_at_the_fermi_level_percent": {"Rh 4d": 65, "Co 3d": 18, "Zn 3d": 1, "the rest": 15}, "states_at_the_fermi_level_per_eV_per_atom_of_its_element": {"Co 3d": 0.49, "Rh 4d": 0.6, "Zn 3d": 0.017}}, "structure": {"cell": {"a": 2.979, "c": 8.945}, "sites": [["Co", "1a", 0, 0, 0], ["Rh", "1d", 0.5, 0.5, 0.5], ["Rh", "2h", 0.5, 0.5, 0.1614], ["Zn", "2g", 0, 0, 0.3344]], "relaxed_in": "r²SCAN", "starting_structure": "a calculated one from the Alexandria database"}, "ground_state": {"method": "r²SCAN", "program": "our DFT code", "energy_above_hull_meV_per_atom": 8, "magnetic_order": "ferromagnetic"}, "notes_on_the_results": {"notes": ["Within 1.5 eV of the Fermi level the density of states, per eV and atom and averaged over about 0.1 eV, is highest (1.59) at −0.95 eV. Within 1.5 eV of the Fermi level it is lowest (0.33) at the upper end of that range.", "The remaining notes are on the crystal's structure and ground state.", "The ground state leaves out spin–orbit coupling, which is strong on Rh, and can change or remove the moments, and with them the order and any gap."]}, "run_times": {"this_property": ["Our DFT code, r²SCAN single point with density of states (6 atoms, 576 k-points, 3,872-point k-mesh for the density of states, spin-polarised): 27 s on 16 vCPUs (AMD EPYC)."]}}